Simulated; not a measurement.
{"formula": "Hf3FeSn", "space_group": "P2_1/m", "property": "relaxed structure and formation energy", "method": {"name": "r²SCAN", "program": "dft", "known_error": "On magnetic metals in our tests, it missed measured formation enthalpies by 0.08 eV per atom and volumes by 2% on average. Its competing phases and elements may have used any of our builds. Put on one zero, their energies agreed within 0.13 meV per atom in nine of ten, but about one magnetic run in fifty ended in another state."}, "notes": ["A learned potential took the relaxation's first steps, and DFT finished it. No distortion of lower symmetry was looked for, except any that an order of spins or orbitals brings, so the crystal may be unstable against one.", "The values with spin–orbit coupling rest on a further run, with no atom moved and the spins started along c. All the others leave it out.", "The hull is built from a list of measured and predicted phases of these elements, in the same method. Most of those were relaxed by a learned potential and then loosely by DFT, which in a few left the potential's cell as it was.", "In our tests the cohesive energies of 22 transition metals missed by 0.4 eV per atom on average, and a compound carries its elements' errors in proportion.", "The states at the Fermi level are averaged over about 0.1 eV.", "A label such as Hf1 counts that element's sites, in the structure's order.", "Our list of phases has no other structure of this formula, so none was compared.", "r²SCAN puts the magnetic metals Cr, Fe and Co too low in energy beside many of their compounds, so one that has been made can seem unstable, most of all where that element is among its competing phases. In our tests, the formation energies of CoSb, Co₂P, Zr₂Co, HfCo₂, FeGe, FeSi and Cr₃Si lay about 0.1 to 0.2 eV per atom above measured ones, but those of Pt's alloys with Cr or Fe (CrPt₃, FePt, FePt₃ and Fe₃Pt) lay about as far below. r²SCAN puts grey tin, the reference for Sn, about 0.1 eV per atom too far below white tin, the metal (against the real difference in Mehl et al., arXiv:2010.07168). So a metal's formation energy can be about 0.1 eV too high for each Sn atom, as our fit to measured intermetallics also finds, with a wide scatter. That changes its energy above the hull only where elemental Sn is a competing phase.", "r²SCAN can give a metal moments that are too large, or that the real one lacks, and can choose the wrong order."], "caution": "Some of these results are doubtful; see the notes after them.", "structure": {"cell": {"a": 7.611, "b": 3.836, "c": 7.63, "beta": 114.94}, "sites": [["Hf", "2e", 0.0356, 0.25, 0.2091], ["Hf", "2e", 0.3281, 0.25, 0.9072], ["Hf", "2e", 0.6665, 0.25, 0.4097], ["Fe", "2e", 0.0724, 0.25, 0.5664], ["Sn", "2e", 0.6712, 0.25, 0.8009]], "relaxed_in": "r²SCAN", "before_relaxation": {"source": "a calculated one from the Alexandria database", "space_group": "P2_1/m", "cell": {"a": 7.637, "b": 3.843, "c": 7.652, "beta": 115.17}, "sites": [["Hf", "2e", 0.0353, 0.25, 0.2134], ["Hf", "2e", 0.3257, 0.25, 0.9044], ["Hf", "2e", 0.6684, 0.25, 0.4113], ["Fe", "2e", 0.0752, 0.25, 0.5641], ["Sn", "2e", 0.6715, 0.25, 0.8018]]}}, "values": {"formation_energy_eV_per_atom": -0.192, "energy_above_hull_meV_per_atom": 127, "cohesive_energy_eV_per_atom": 5.59, "band_gap_eV": 0.0, "states_at_fermi_level_per_eV_per_atom": 0.72, "unenhanced_sommerfeld_coefficient_mJ_per_K2_per_mol_of_atoms": 1.69, "density_g_per_cm3": 11.67, "volume_Å3_per_atom": 20.2, "magnetic_order": "antiferromagnetic", "kind_of_order_is_decided_in_this_method": false, "net_moment_μB_per_formula_unit": 0.0, "formation_energy_with_spin_orbit_eV_per_atom": -0.196, "band_gap_with_spin_orbit_eV": 0.0, "states_at_fermi_level_with_spin_orbit_per_eV_per_atom": 0.72, "dimensions_of_bonding": 3, "is_polar": false, "nearest_neighbours_Å": {"Fe–Fe": 2.23, "Hf–Fe": 2.51, "Hf–Sn": 2.94}, "neighbours": {"Hf1": "3 Fe (1 at 2.62 and 2 at 2.91 Å), 3 Sn (2 at 2.97 and 1 at 3.18 Å) and 6 Hf (2 at 3.17, 2 at 3.42 and 2 at 3.56 Å)", "Hf2": "1 Fe at 2.51 Å, 3 Sn (2 at 2.94 and 1 at 3.04 Å) and 7 Hf (6 at 3.07 to 3.17 and 1 at 3.61 Å)", "Hf3": "3 Fe (2 at 2.71 and 1 at 2.80 Å), 3 Sn (1 at 2.97 and 2 at 3.06 Å) and 5 Hf (2 at 3.10, 2 at 3.42 and 1 at 3.61 Å)", "Fe": "2 Fe at 2.23 Å (119° apart) and 7 Hf at 2.51 to 2.91 Å", "Sn": "9 Hf at 2.94 to 3.18 Å"}, "shortest_distances_of_other_pairs_Å": {"Sn–Sn": 3.84}, "lowest_mixture_of_other_formulas": [{"formula": "Hf6FeSn2", "space_group": "P-62m", "share_of_atoms": 0.692, "formation_energy_eV_per_atom": -0.315, "structure_is_by_analogy": true}, {"formula": "HfFe2", "space_group": "Fd-3m", "share_of_atoms": 0.185, "formation_energy_eV_per_atom": -0.256, "structure_is_from": "the Materials Project"}, {"formula": "Hf5Sn3", "space_group": "P6_3/mcm", "share_of_atoms": 0.123, "formation_energy_eV_per_atom": -0.433, "structure_is_from": "the Materials Project"}], "energy_above_that_mixture_meV_per_atom": 127}, "notes_on_the_results": {"notes": ["The formation energy is relative to hcp Hf, ferromagnetic bcc Fe and grey Sn.", "The magnetic order is undecided, since the lowest states are too close to rank with confidence."]}, "run_times": {"relaxation_and_ground_state": ["The learned potential PET-OMat, first guess at the structure, which DFT may not use (10 atoms): 10 s on 4 vCPUs (Intel Xeon).", "r²SCAN single point, 2 runs (10 atoms): 27 s (48 k-points, spin-polarised) and 28 s (200 k-points, light settings) on 4 vCPUs (Intel Xeon).", "r²SCAN single point, 25 runs (spin-polarised): from 9 s (10 atoms, 200 k-points, light settings) to 3.8 min (40 atoms, 72 k-points, light settings) on 16 vCPUs, summing to 21 min.", "r²SCAN relaxation, 2 runs (spin-polarised): 67 s (10 atoms, 200 k-points, 8 steps) and 2.6 min (20 atoms, 240 k-points, 7 steps) on 16 vCPUs (Intel Xeon).", "r²SCAN single point with band energies (20 atoms, 240 k-points, bands at 190 k-points, spin-polarised): 3.1 min on 16 vCPUs (Intel Xeon).", "r²SCAN single point with density of states (20 atoms, 56 k-points, 448-point k-mesh for the density of states, spin-polarised): 65 s on 16 vCPUs (Intel Xeon).", "r²SCAN+SOC single point with density of states (20 atoms, 56 k-points, 448-point k-mesh for the density of states): 5.3 min on 16 vCPUs (Intel Xeon).", "Together these used 9.2 vCPU-hours."]}}